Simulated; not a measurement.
{"material": "Yb on β-Ga₂O₃(-201)", "family": "contacts to zinc oxide and gallium oxide", "design": {"semiconductor": "beta-Ga2O3", "face": "(-201)", "contact": "Yb"}, "name": "Yb on β-Ga₂O₃(-201)", "semiconductor": "beta-Ga2O3", "semiconductor_face": "(-201)", "contact": "Yb", "contact_structure": "fcc", "contact_space_group": "Fm-3m", "spin": "none, so any magnetic order is left out", "terminating_element": null, "segregated_element": null, "method": "Periodic cells of alternating semiconductor and contact, each with two interfaces and its own orientation of the contact, which takes the strain. The learned potential PET-MAD chose each cell's endings and arrangement. The DFT code then relaxed all but the semiconductor's middle in r²SCAN (PAW, 480 eV). That build's own runs of the bulk crystals set its energies and levels against tables of the crystals' lattices, energies of formation and HSE06 band edges. Those tables and the comparison with measurements were made beforehand, with older builds of the DFT code. A barrier joins r²SCAN's Fermi level to the bulk's HSE06 band edges through the electrostatic potential in that middle. It and the interface energy are means of the cell's two interfaces. The interface energy is against the bulk semiconductor and the strained contact, whose strain energy is the learned potential's, at the chemical potentials given, which are in the middle of any range that is left free, and against the pure element for any added atoms. That with no reservoir has each cell at the potentials that favour it least, of those that the two crystals allow. A relaxation has settled once its forces are under 0.12 eV/Å and the next step promises under 0.03 eV, or once they are under 0.35 eV/Å and two steps have gained under 0.03 eV.", "check_against_measurements": {"summary": "This method failed its comparison with measurements on such contacts. Against published electron barriers of 28 contacts on ZnO and β-Ga₂O₃, it was 0.57 eV off (root mean square), and 0.28 eV too low on average. The difference between two contacts was 0.75 eV off, which is worse than the 0.25 eV of predicting none, as it makes barriers vary with the metal far more than measured ones do. Compounds and interface energies are unchecked. That comparison came before the search was made to favour stoichiometric faces, and a rerun of most of its cases was still worse than predicting none. The calculated gaps of ZnO and β-Ga₂O₃ are only 2.50 and 4.19 eV, against a measured 3.35 (as quoted in Allen's thesis, University of Canterbury, 2008) and 4.88 (as quoted by Mock et al., Physical Review B 96, 245205, 2017), so hole barriers are probably too low. So these values are this method's, and aren't known to be a real contact's.", "properties": {}}, "notes": ["every interface is clean and at 0 K; the search lets the outer 3 to 4 Å of each crystal mix, which for a reactive metal can take up most or all of the contact, as that may be only 11 Å thick", "the search is short and can miss the lowest arrangement, and the barriers have no image lowering or band bending", "the k-mesh is shifted to leave out the zone's centre, so states at a band's very edge aren't sampled; a negative barrier means that the Fermi level lies in the band, and its size is rough", "in choosing the cells, any more or less O than a stoichiometric face has was priced at whichever end of the semiconductor's range of chemical potentials favours it least"], "caution": "Some of these results are doubtful; see the notes after them.", "electron_barrier_eV": -0.48, "hole_barrier_eV": 4.67, "hse06_band_gap_eV": 4.19, "interface_energy_J_per_m2": null, "interface_energy_with_no_reservoir_J_per_m2": null, "values_are": "means over the cells", "cells_without_a_result": 0, "barrier_standard_error_eV": 0.14, "barrier_standard_error_is": "from the 0.27 eV by which such a contact's cells usually scatter", "chemical_potentials_against_the_elements_eV": {"Ga": -2.61, "O": -1.74, "Yb": 0.0}, "cells": [{"contact_face": "(311)", "contact_strains_percent": [5.9, -5.8], "area_angstrom2": 44.8, "formula": "Ga40O70Yb16", "electron_barrier_eV": -0.45, "hole_barrier_eV": 4.63, "interface_energy_J_per_m2": null, "k_mesh": [4, 4, 1], "largest_force_eV_per_angstrom": 0.117, "relaxation_settled": true, "thickest_mixed_layer_angstrom": 2.7, "contact_atoms": 16, "contact_atoms_over_3.6_angstrom_from_the_semiconductors": 0, "structure_from_the_learned_potential": {"lattice_angstrom": [[-6.077, 0.0, 0.0], [1.519, -7.369, 0.0], [-1.286, 2.436, 36.455]], "species": ["Yb", "Yb", "O", "O", "O", "Yb", "Yb", "Yb", "O", "Yb", "O", "O", "O", "O", "Ga", "Ga", "Ga", "Ga", "O", "O", "O", "O", "O", "O", "Ga", "Ga", "Ga", "Ga", "O", "O", "O", "O", "O", "O", "Ga", "Ga", "Ga", "Ga", "O", "O", "O", "O", "O", "O", "Ga", "Ga", "Ga", "Ga", "O", "O", "O", "O", "O", "O", "Ga", "Ga", "Ga", "Ga", "O", "O", "O", "O", "O", "O", "Ga", "Ga", "Ga", "Ga", "O", "O", "O", "O", "O", "O", "Ga", "Ga", "Ga", "Ga", "O", "O", "O", "O", "O", "O", "Ga", "Ga", "Ga", "Ga", "O", "O", "O", "O", "O", "O", "Ga", "Ga", "Ga", "Ga", "O", "O", "O", "O", "O", "O", "Ga", "Ga", "Ga", "Ga", "O", "O", "O", "O", "O", "Yb", "Yb", "Yb", "Yb", "O", "O", "O", "Yb", "Yb", "Yb", "Yb", "Yb", "Yb"], "cartesian_positions_angstrom": [[-2.385, -2.647, -15.55], [-1.793, -6.34, -15.539], [-3.513, -4.753, -14.768], [-0.575, -4.304, -14.5], [-1.52, -0.774, -14.194], [0.98, -5.998, -13.513], [0.409, -2.167, -13.41], [-2.301, -4.471, -12.748], [-4.874, -0.062, -12.337], [-2.651, -0.951, -12.136], [-3.914, -2.812, -11.967], [-0.794, -6.034, -11.91], [-1.036, -2.804, -11.635], [-4.368, -5.218, -11.297], [-3.293, -6.636, -10.66], [-4.434, -3.514, -10.355], [-0.016, -5.997, -10.269], [-1.441, -3.293, -9.948], [-1.694, -6.854, -9.609], [1.411, -6.825, -9.367], [-4.68, -1.838, -9.279], [0.032, -4.318, -9.317], [-2.944, -4.186, -9.323], [-1.644, -1.674, -9.126], [-3.224, -0.964, -8.466], [-0.067, -1.027, -8.43], [-3.01, -4.479, -7.432], [0.042, -4.479, -7.316], [-1.488, -3.543, -6.971], [-4.522, -3.548, -6.952], [-0.005, -6.189, -6.731], [-3.035, -6.16, -6.731], [-3.083, -1.154, -6.658], [0.001, -1.172, -6.627], [-1.528, -6.801, -5.597], [-4.553, -6.8, -5.597], [-1.514, -2.133, -5.576], [-4.546, -2.132, -5.568], [-1.525, -0.384, -4.616], [-4.563, -0.378, -4.607], [-3.027, -2.813, -4.632], [0.008, -2.822, -4.638], [-1.518, -5.27, -4.453], [-4.559, -5.271, -4.454], [-3.038, -4.45, -3.778], [0.0, -4.45, -3.778], [-1.519, -0.53, -2.711], [-4.557, -0.53, -2.711], [-1.519, -7.039, -2.136], [-4.557, -7.039, -2.136], [-1.519, -2.188, -1.928], [-4.557, -2.188, -1.928], [-3.038, -4.59, -1.917], [0.0, -4.59, -1.917], [-3.038, -2.848, -0.912], [0.0, -2.848, -0.912], [-1.519, -5.558, -0.887], [-4.557, -5.558, -0.887], [-1.519, -3.815, 0.118], [-4.557, -3.815, 0.118], [-3.038, -6.217, 0.129], [0.0, -6.217, 0.129], [-3.038, -1.366, 0.337], [0.0, -1.366, 0.337], [-4.557, -0.506, 0.912], [-1.519, -0.506, 0.912], [-1.519, -3.956, 1.979], [-4.557, -3.956, 1.979], [-3.038, -3.096, 2.554], [0.0, -3.096, 2.554], [-1.519, -5.613, 2.762], [-4.557, -5.613, 2.762], [-4.557, -0.647, 2.774], [-1.519, -0.647, 2.774], [-3.038, -6.273, 3.778], [0.0, -6.273, 3.778], [-3.038, -1.614, 3.804], [0.0, -1.614, 3.804], [-1.512, -7.239, 4.826], [-4.557, -7.251, 4.834], [-4.557, -2.235, 4.896], [-1.517, -2.244, 4.886], [-3.044, -4.827, 5.095], [-0.012, -4.822, 5.097], [-4.565, -3.929, 5.557], [-1.532, -3.919, 5.596], [-6.059, -0.06, 6.658], [-2.998, -0.003, 6.654], [0.039, -6.552, 7.293], [-3.025, -6.595, 7.29], [-1.543, -4.075, 7.494], [-4.559, -4.011, 7.48], [-2.896, -1.599, 7.584], [0.056, -1.631, 7.664], [0.017, -5.015, 8.392], [-3.067, -5.043, 8.408], [-4.424, -2.267, 8.442], [-1.446, -2.333, 8.64], [-4.555, -5.682, 9.476], [-1.616, -5.831, 9.496], [-3.089, -3.276, 9.59], [-0.226, -3.504, 9.692], [-4.437, -1.041, 10.012], [-1.325, -0.955, 10.118], [-4.358, -7.236, 10.366], [-2.902, -0.098, 10.696], [-1.222, -4.587, 10.876], [-3.606, -2.8, 11.339], [-0.94, -6.12, 11.914], [-2.082, -3.68, 12.188], [-4.114, -7.067, 12.199], [-3.012, -1.274, 12.311], [-4.939, -3.382, 12.445], [-0.585, -1.804, 12.523], [0.704, -5.445, 13.28], [-2.311, -6.932, 13.85], [-3.166, -3.026, 14.241], [-3.839, -5.26, 15.025], [-0.733, -5.734, 15.228], [-4.688, -1.482, 15.311], [-0.55, -0.014, 16.008], [0.19, -3.588, 16.107], [-2.511, -5.275, 17.086], [-3.387, -1.525, 17.462], [-0.365, -1.938, 19.851], [0.36, -5.683, 19.382]]}, "structure_relaxed_in_r2scan": {"lattice_angstrom": [[-6.077, 0.0, 0.0], [1.519, -7.369, 0.0], [-0.596, 3.217, 35.562]], "species": ["Yb", "Yb", "O", "O", "O", "Yb", "Yb", "Yb", "O", "Yb", "O", "O", "O", "O", "Ga", "Ga", "Ga", "Ga", "O", "O", "O", "O", "O", "O", "Ga", "Ga", "Ga", "Ga", "O", "O", "O", "O", "O", "O", "Ga", "Ga", "Ga", "Ga", "O", "O", "O", "O", "O", "O", "Ga", "Ga", "Ga", "Ga", "O", "O", "O", "O", "O", "O", "Ga", "Ga", "Ga", "Ga", "O", "O", "O", "O", "O", "O", "Ga", "Ga", "Ga", "Ga", "O", "O", "O", "O", "O", "O", "Ga", "Ga", "Ga", "Ga", "O", "O", "O", "O", "O", "O", "Ga", "Ga", "Ga", "Ga", "O", "O", "O", "O", "O", "O", "Ga", "Ga", "Ga", "Ga", "O", "O", "O", "O", "O", "O", "Ga", "Ga", "Ga", "Ga", "O", "O", "O", "O", "O", "Yb", "Yb", "Yb", "Yb", "O", "O", "O", "Yb", "Yb", "Yb", "Yb", "Yb", "Yb"], "cartesian_positions_angstrom": [[-2.161, -2.657, -15.51], [-1.692, -6.043, -15.6], [-3.36, -4.771, -14.707], [-0.471, -4.326, -14.477], [-1.131, -0.81, -14.409], [1.16, -6.076, -13.438], [0.46, -2.193, -13.247], [-2.182, -4.452, -12.735], [-4.897, -0.205, -12.374], [-2.703, -0.951, -12.587], [-3.861, -2.761, -11.981], [-0.663, -6.162, -12.009], [-1.144, -2.661, -11.805], [-4.036, -5.219, -11.474], [-3.339, -6.757, -10.705], [-4.381, -3.597, -10.408], [-0.224, -6.098, -10.219], [-1.434, -3.269, -10.072], [-1.809, -6.881, -9.57], [1.32, -6.858, -9.474], [-4.717, -1.879, -9.266], [0.05, -4.345, -9.414], [-2.935, -4.135, -9.295], [-1.638, -1.731, -9.086], [-3.246, -1.056, -8.482], [-0.076, -1.024, -8.439], [-3.003, -4.453, -7.443], [0.048, -4.468, -7.404], [-1.474, -3.568, -6.885], [-4.525, -3.562, -6.881], [0.005, -6.15, -6.669], [-3.039, -6.123, -6.666], [-3.076, -1.159, -6.63], [-0.004, -1.158, -6.604], [-1.523, -6.786, -5.621], [-4.552, -6.783, -5.608], [-1.512, -2.129, -5.57], [-4.548, -2.126, -5.563], [-1.527, -0.383, -4.582], [-4.56, -0.374, -4.577], [-3.027, -2.792, -4.568], [0.01, -2.791, -4.564], [-1.518, -5.297, -4.382], [-4.558, -5.297, -4.378], [-3.038, -4.45, -3.778], [0.0, -4.45, -3.778], [-1.519, -0.53, -2.711], [-4.557, -0.53, -2.711], [-1.519, -7.039, -2.136], [-4.557, -7.039, -2.136], [-1.519, -2.188, -1.928], [-4.557, -2.188, -1.928], [-3.038, -4.59, -1.917], [0.0, -4.59, -1.917], [-3.038, -2.848, -0.912], [0.0, -2.848, -0.912], [-1.519, -5.558, -0.887], [-4.557, -5.558, -0.887], [-1.519, -3.815, 0.118], [-4.557, -3.815, 0.118], [-3.038, -6.217, 0.129], [0.0, -6.217, 0.129], [-3.038, -1.366, 0.337], [0.0, -1.366, 0.337], [-4.557, -0.506, 0.912], [-1.519, -0.506, 0.912], [-1.519, -3.956, 1.979], [-4.557, -3.956, 1.979], [-3.038, -3.096, 2.554], [0.0, -3.096, 2.554], [-1.519, -5.613, 2.762], [-4.557, -5.613, 2.762], [-4.557, -0.647, 2.774], [-1.519, -0.647, 2.774], [-3.038, -6.273, 3.778], [0.0, -6.273, 3.778], [-3.038, -1.614, 3.804], [0.0, -1.614, 3.804], [-1.52, -7.242, 4.812], [-4.56, -7.25, 4.821], [-4.559, -2.263, 4.846], [-1.519, -2.269, 4.837], [-3.052, -4.808, 5.046], [-0.023, -4.804, 5.051], [-4.575, -3.94, 5.582], [-1.542, -3.926, 5.616], [-6.07, -0.057, 6.676], [-3.023, -0.018, 6.665], [0.016, -6.552, 7.266], [-3.037, -6.573, 7.28], [-1.567, -4.101, 7.486], [-4.583, -4.052, 7.465], [-2.938, -1.648, 7.511], [0.017, -1.676, 7.581], [0.006, -5.035, 8.405], [-3.073, -5.06, 8.484], [-4.471, -2.28, 8.422], [-1.48, -2.353, 8.614], [-4.578, -5.72, 9.502], [-1.575, -5.795, 9.546], [-3.16, -3.288, 9.533], [-0.217, -3.503, 9.646], [-4.483, -0.975, 9.879], [-1.389, -0.976, 10.025], [-4.426, -7.311, 10.386], [-2.945, -0.144, 10.665], [-1.003, -4.624, 10.984], [-3.679, -2.974, 11.31], [-0.946, -6.231, 11.989], [-2.125, -3.76, 12.132], [-4.236, -7.238, 12.236], [-3.104, -1.404, 12.148], [-5.101, -3.591, 12.332], [-0.72, -1.87, 12.639], [0.662, -5.563, 13.368], [-2.449, -7.356, 13.743], [-3.175, -3.508, 14.178], [-3.598, -5.684, 14.872], [-0.467, -5.095, 15.342], [-4.471, -1.869, 14.992], [-0.647, 0.688, 16.24], [-0.043, -2.976, 16.031], [-2.237, -5.334, 16.749], [-3.253, -1.544, 16.831], [0.451, -0.929, 19.43], [0.964, -4.649, 19.186]]}}, {"contact_face": "(311)", "contact_strains_percent": [5.9, -5.8], "area_angstrom2": 44.8, "formula": "Ga37O61Yb16", "electron_barrier_eV": -0.38, "hole_barrier_eV": 4.56, "interface_energy_J_per_m2": null, "rough_electron_barriers_at_the_semiconductors_upper_and_lower_faces_from_the_field_in_its_middle_eV": null, "depth_of_the_deepest_atom_whose_bonding_differs_from_the_bulks_angstrom": 4.6, "k_mesh": [4, 4, 1], "largest_force_eV_per_angstrom": 0.13, "relaxation_settled": true, "thickest_mixed_layer_angstrom": 4.9, "contact_atoms": 16, "contact_atoms_over_3.6_angstrom_from_the_semiconductors": 0, "structure_from_the_learned_potential": {"lattice_angstrom": [[-6.077, 0.0, 0.0], [1.519, -7.369, 0.0], [-0.187, 2.785, 35.497]], "species": ["Yb", "Yb", "Ga", "O", "Yb", "O", "Yb", "Yb", "O", "O", "O", "O", "Yb", "O", "Ga", "Ga", "Ga", "Ga", "O", "O", "O", "O", "O", "O", "Ga", "Ga", "Ga", "Ga", "O", "O", "O", "O", "O", "O", "Ga", "Ga", "Ga", "Ga", "O", "O", "O", "O", "O", "O", "Ga", "Ga", "Ga", "Ga", "O", "O", "O", "O", "O", "O", "Ga", "Ga", "Ga", "Ga", "O", "O", "O", "O", "O", "O", "Ga", "Ga", "Ga", "Ga", "O", "O", "O", "O", "O", "O", "Ga", "Ga", "Ga", "Ga", "O", "O", "O", "O", "O", "O", "Ga", "Ga", "Ga", "Ga", "O", "O", "O", "O", "O", "O", "Ga", "Ga", "Yb", "Ga", "O", "O", "O", "Yb", "O", "O", "Yb", "Yb", "O", "Yb", "Yb", "Ga", "Yb", "Yb", "Yb", "Yb"], "cartesian_positions_angstrom": [[-0.725, -6.62, -13.83], [-1.823, -3.068, -13.434], [-3.675, -5.731, -13.22], [0.348, -5.96, -11.855], [0.012, -0.561, -11.174], [-0.884, -2.729, -11.31], [-4.937, -3.932, -10.854], [-1.731, -5.886, -10.528], [-4.434, -1.94, -9.649], [-2.001, -0.225, -9.543], [-3.092, -4.428, -9.351], [-3.82, -6.893, -9.091], [-2.092, -2.422, -9.363], [-0.09, -4.826, -9.032], [0.549, -6.563, -8.526], [-4.623, -0.947, -8.124], [-3.145, -4.552, -7.557], [-0.062, -4.253, -7.283], [0.054, -1.115, -6.736], [-1.657, -3.398, -7.088], [-4.543, -3.494, -6.924], [-3.21, -1.097, -6.757], [0.061, -6.085, -6.708], [-3.034, -6.084, -6.59], [-1.542, -6.822, -5.618], [-4.524, -6.828, -5.555], [-1.556, -2.09, -5.658], [-4.55, -2.132, -5.539], [-1.535, -0.39, -4.652], [-4.57, -0.401, -4.574], [-3.02, -2.794, -4.614], [-0.045, -2.856, -4.722], [-1.508, -5.29, -4.449], [-4.563, -5.29, -4.409], [-3.038, -4.45, -3.778], [-0.0, -4.45, -3.778], [-1.519, -0.53, -2.711], [-4.557, -0.53, -2.711], [-1.519, -7.039, -2.136], [-4.557, -7.039, -2.136], [-1.519, -2.188, -1.928], [-4.557, -2.188, -1.928], [-3.038, -4.59, -1.917], [0.0, -4.59, -1.917], [-3.038, -2.848, -0.912], [-0.0, -2.848, -0.912], [-1.519, -5.558, -0.887], [-4.557, -5.558, -0.887], [-1.519, -3.815, 0.118], [-4.557, -3.815, 0.118], [-3.038, -6.217, 0.129], [-0.0, -6.217, 0.129], [-3.038, -1.366, 0.337], [0.0, -1.366, 0.337], [-4.557, -0.506, 0.912], [-1.519, -0.506, 0.912], [-1.519, -3.956, 1.979], [-4.557, -3.956, 1.979], [-3.038, -3.096, 2.554], [0.0, -3.096, 2.554], [-1.519, -5.613, 2.762], [-4.557, -5.613, 2.762], [-4.557, -0.647, 2.774], [-1.519, -0.647, 2.774], [-3.038, -6.273, 3.778], [0.0, -6.273, 3.778], [-3.038, -1.614, 3.804], [0.0, -1.614, 3.804], [-1.521, -7.24, 4.844], [-4.557, -7.232, 4.83], [-4.555, -2.25, 4.846], [-1.523, -2.264, 4.856], [-3.035, -4.835, 5.066], [0.007, -4.825, 5.099], [-4.54, -3.921, 5.553], [-1.526, -3.939, 5.567], [0.001, -0.004, 6.663], [-3.06, -0.03, 6.684], [-0.014, -6.557, 7.337], [-3.045, -6.564, 7.397], [-0.024, -1.67, 7.438], [-4.49, -4.065, 7.434], [-1.558, -4.135, 7.47], [-3.068, -1.655, 7.551], [0.042, -4.93, 8.3], [-1.502, -2.372, 8.478], [-4.616, -2.372, 8.472], [-3.004, -5.01, 8.572], [-0.01, -3.342, 9.445], [-4.618, -5.589, 9.507], [-2.964, -3.254, 9.603], [-1.533, -0.936, 9.776], [-1.59, -5.769, 9.804], [-4.722, -0.984, 9.863], [1.423, -7.266, 10.158], [-3.119, -0.169, 10.3], [-0.019, -4.852, 11.387], [-2.726, -2.898, 11.452], [-3.139, -1.041, 11.972], [1.336, -6.957, 12.004], [-4.163, -3.77, 12.278], [-5.338, -1.76, 12.242], [-1.177, -3.043, 12.376], [-1.026, -5.647, 13.414], [-3.326, -5.596, 13.434], [-1.797, -0.381, 13.794], [0.17, -1.488, 14.44], [-0.505, -3.785, 14.721], [-5.03, -0.686, 16.356], [-3.747, -4.782, 16.604], [-0.662, -6.086, 17.846], [-1.948, -2.497, 18.021], [-4.913, -1.277, 19.965], [-3.903, -5.063, 19.926]]}, "structure_relaxed_in_r2scan": {"lattice_angstrom": [[-6.077, 0.0, 0.0], [1.519, -7.369, 0.0], [-1.755, 2.551, 34.325]], "species": ["Yb", "Yb", "Ga", "O", "Yb", "O", "Yb", "Yb", "O", "O", "O", "O", "Yb", "O", "Ga", "Ga", "Ga", "Ga", "O", "O", "O", "O", "O", "O", "Ga", "Ga", "Ga", "Ga", "O", "O", "O", "O", "O", "O", "Ga", "Ga", "Ga", "Ga", "O", "O", "O", "O", "O", "O", "Ga", "Ga", "Ga", "Ga", "O", "O", "O", "O", "O", "O", "Ga", "Ga", "Ga", "Ga", "O", "O", "O", "O", "O", "O", "Ga", "Ga", "Ga", "Ga", "O", "O", "O", "O", "O", "O", "Ga", "Ga", "Ga", "Ga", "O", "O", "O", "O", "O", "O", "Ga", "Ga", "Ga", "Ga", "O", "O", "O", "O", "O", "O", "Ga", "Ga", "Yb", "Ga", "O", "O", "O", "Yb", "O", "O", "Yb", "Yb", "O", "Yb", "Yb", "Ga", "Yb", "Yb", "Yb", "Yb"], "cartesian_positions_angstrom": [[0.371, -6.803, -13.567], [-0.956, -3.332, -13.476], [-2.491, -6.002, -13.125], [0.834, -6.662, -11.503], [0.89, -1.024, -11.341], [-0.111, -3.054, -11.488], [-4.37, -4.552, -10.882], [-1.079, -6.322, -10.397], [-3.76, -2.401, -10.028], [-1.959, -0.685, -9.06], [-2.51, -4.83, -9.396], [-3.535, -7.606, -9.148], [-1.581, -2.837, -9.869], [0.558, -5.365, -9.017], [0.986, -7.227, -8.208], [-3.702, -1.307, -8.498], [-2.966, -4.58, -7.638], [0.113, -4.48, -7.456], [-0.106, -1.048, -6.664], [-1.438, -3.479, -7.256], [-4.443, -3.477, -7.152], [-3.168, -1.172, -6.669], [0.042, -6.157, -6.61], [-3.064, -6.079, -6.577], [-1.545, -6.819, -5.608], [-4.54, -6.846, -5.46], [-1.512, -2.126, -5.756], [-4.53, -2.166, -5.647], [-1.558, -0.422, -4.577], [-4.569, -0.432, -4.564], [-2.994, -2.864, -4.706], [0.008, -2.885, -4.774], [-1.513, -5.314, -4.385], [-4.56, -5.309, -4.341], [-3.038, -4.45, -3.778], [0.0, -4.45, -3.778], [-1.519, -0.53, -2.711], [-4.557, -0.53, -2.711], [-1.519, -7.039, -2.136], [-4.557, -7.039, -2.136], [-1.519, -2.188, -1.928], [-4.557, -2.188, -1.928], [-3.038, -4.59, -1.917], [0.0, -4.59, -1.917], [-3.038, -2.848, -0.912], [0.0, -2.848, -0.912], [-1.519, -5.558, -0.887], [-4.557, -5.558, -0.887], [-1.519, -3.815, 0.118], [-4.557, -3.815, 0.118], [-3.038, -6.217, 0.129], [0.0, -6.217, 0.129], [-3.038, -1.366, 0.337], [0.0, -1.366, 0.337], [-4.557, -0.506, 0.912], [-1.519, -0.506, 0.912], [-1.519, -3.956, 1.979], [-4.557, -3.956, 1.979], [-3.038, -3.096, 2.554], [0.0, -3.096, 2.554], [-1.519, -5.613, 2.762], [-4.557, -5.613, 2.762], [-4.557, -0.647, 2.774], [-1.519, -0.647, 2.774], [-3.038, -6.273, 3.778], [0.0, -6.273, 3.778], [-3.038, -1.614, 3.804], [0.0, -1.614, 3.804], [-1.523, -7.238, 4.826], [-4.556, -7.232, 4.819], [-4.555, -2.271, 4.813], [-1.523, -2.279, 4.818], [-3.039, -4.809, 5.027], [0.006, -4.798, 5.049], [-4.544, -3.924, 5.588], [-1.526, -3.94, 5.585], [0.006, 0.005, 6.681], [-3.06, -0.019, 6.69], [-0.013, -6.528, 7.28], [-3.04, -6.527, 7.353], [-0.017, -1.672, 7.406], [-4.503, -4.081, 7.446], [-1.565, -4.126, 7.452], [-3.066, -1.661, 7.499], [0.009, -4.966, 8.368], [-1.498, -2.356, 8.47], [-4.611, -2.356, 8.49], [-3.027, -4.991, 8.584], [-0.007, -3.326, 9.404], [-4.609, -5.623, 9.543], [-2.975, -3.218, 9.578], [-1.548, -0.881, 9.73], [-1.508, -5.713, 9.698], [-4.694, -0.916, 9.809], [1.428, -7.302, 10.283], [-3.116, -0.097, 10.3], [0.013, -4.673, 11.389], [-2.694, -2.801, 11.437], [-3.142, -0.976, 11.967], [1.364, -6.952, 12.112], [-4.139, -3.679, 12.227], [-5.265, -1.667, 12.695], [-1.038, -2.893, 12.194], [-1.22, -5.465, 13.191], [-3.411, -5.461, 13.374], [-1.95, -0.112, 13.708], [-0.36, -1.544, 14.552], [-0.782, -3.757, 14.636], [-5.498, -0.546, 16.169], [-4.436, -4.936, 16.248], [-1.136, -6.213, 17.429], [-2.751, -2.669, 17.531], [-5.642, -1.856, 19.223], [-4.275, -5.636, 19.234]]}}, {"contact_face": "(111)", "contact_strains_percent": [2.3, -6.6], "area_angstrom2": 67.2, "formula": "Ga54O94Yb30", "electron_barrier_eV": -0.57, "hole_barrier_eV": 4.76, "interface_energy_J_per_m2": null, "depth_of_the_deepest_atom_whose_bonding_differs_from_the_bulks_angstrom": 4.7, "k_mesh": [4, 4, 1], "largest_force_eV_per_angstrom": 0.104, "relaxation_settled": true, "thickest_mixed_layer_angstrom": 3.4, "contact_atoms": 30, "contact_atoms_over_3.6_angstrom_from_the_semiconductors": 6, "structure_from_the_learned_potential": {"lattice_angstrom": [[-1.519, 7.369, 0.0], [-9.115, 0.0, 0.0], [-1.47, -0.279, 37.408]], "species": ["O", "O", "O", "Yb", "Yb", "Yb", "Yb", "Yb", "O", "O", "O", "O", "O", "O", "O", "O", "Yb", "Ga", "Ga", "Ga", "Ga", "Ga", "Ga", "O", "O", "O", "O", "O", "O", "O", "O", "O", "Ga", "Ga", "Ga", "Ga", "Ga", "Ga", "O", "O", "O", "O", "O", "O", "O", "O", "O", "Ga", "Ga", "Ga", "Ga", "Ga", "Ga", "O", "O", "O", "O", "O", "O", "O", "O", "O", "Ga", "Ga", "Ga", "Ga", "Ga", "Ga", "O", "O", "O", "O", "O", "O", "O", "O", "O", "Ga", "Ga", "Ga", "Ga", "Ga", "Ga", "O", "O", "O", "O", "O", "O", "O", "O", "O", "Ga", "Ga", "Ga", "Ga", "Ga", "Ga", "O", "O", "O", "O", "O", "O", "O", "O", "O", "Ga", "Ga", "Ga", "Ga", "Ga", "Ga", "O", "O", "O", "O", "O", "O", "O", "O", "O", "Ga", "Ga", "Ga", "Ga", "Ga", "Ga", "O", "O", "O", "O", "O", "O", "O", "O", "O", "Ga", "Ga", "Ga", "Ga", "Ga", "Ga", "Yb", "O", "O", "O", "O", "O", "O", "O", "Yb", "Yb", "Yb", "Yb", "Yb", "O", "O", "O", "O", "Yb", "Yb", "Yb", "Yb", "Yb", "Yb", "Yb", "Yb", "Yb", "Yb", "Yb", "Yb", "Yb", "Yb", "Yb", "Yb", "Yb", "Yb"], "cartesian_positions_angstrom": [[-1.129, 7.669, -12.97], [-3.472, 1.241, -11.899], [-4.177, 4.9, -11.983], [-6.041, 6.41, -11.216], [-7.895, 0.58, -10.863], [-5.508, 2.786, -10.901], [-2.79, 5.23, -9.925], [-8.794, 4.19, -10.277], [-4.592, 6.448, -9.384], [-5.559, 0.6, -9.762], [-7.536, 2.47, -9.453], [-0.764, 0.334, -9.679], [-1.579, 3.281, -9.262], [-9.377, 6.259, -9.117], [-6.898, 5.149, -9.261], [-4.408, 3.581, -8.997], [-2.835, 1.308, -9.546], [-7.663, 6.72, -8.529], [-5.308, 5.216, -8.281], [-10.548, 7.379, -8.091], [-7.518, 2.848, -7.678], [-1.411, 3.025, -7.448], [-4.457, 2.888, -7.26], [-8.955, 3.834, -7.003], [-7.753, 1.121, -6.914], [-6.061, 3.794, -6.916], [-4.647, 6.039, -6.617], [-1.471, 1.202, -6.872], [-4.531, 1.152, -6.787], [-2.941, 3.762, -6.737], [-7.595, 6.283, -6.677], [-1.571, 6.236, -6.595], [-6.057, 0.526, -5.593], [-3.03, 0.522, -5.692], [-9.128, 0.54, -5.47], [-6.063, 5.243, -5.465], [-3.027, 5.247, -5.558], [-9.087, 5.245, -5.666], [-6.079, 7.015, -4.592], [-3.075, 7.02, -4.608], [-9.1, 7.029, -4.606], [-7.601, 4.593, -4.587], [-4.538, 4.582, -4.516], [-1.46, 4.586, -4.6], [-6.086, 2.11, -4.524], [-3.035, 2.066, -4.471], [-9.112, 2.106, -4.454], [-7.596, 2.919, -3.778], [-4.557, 2.919, -3.778], [-1.519, 2.919, -3.778], [-6.076, 6.838, -2.711], [-3.038, 6.838, -2.711], [-9.115, 6.838, -2.711], [-6.076, 0.329, -2.136], [-3.038, 0.329, -2.136], [-9.115, 0.329, -2.136], [-6.076, 5.181, -1.928], [-3.038, 5.181, -1.928], [-9.115, 5.181, -1.928], [-7.596, 2.778, -1.917], [-4.557, 2.778, -1.917], [-1.519, 2.778, -1.917], [-7.596, 4.521, -0.912], [-4.557, 4.521, -0.912], [-1.519, 4.521, -0.912], [-6.076, 1.811, -0.887], [-3.038, 1.811, -0.887], [-9.115, 1.811, -0.887], [-6.076, 3.554, 0.118], [-3.038, 3.554, 0.118], [-9.115, 3.554, 0.118], [-7.596, 1.152, 0.129], [-4.557, 1.152, 0.129], [-1.519, 1.152, 0.129], [-7.596, 6.003, 0.337], [-4.557, 6.003, 0.337], [-1.519, 6.003, 0.337], [-9.115, 6.863, 0.912], [-6.076, 6.863, 0.912], [-3.038, 6.863, 0.912], [-6.076, 3.413, 1.979], [-3.038, 3.413, 1.979], [-9.115, 3.413, 1.979], [-7.596, 4.273, 2.554], [-4.557, 4.273, 2.554], [-1.519, 4.273, 2.554], [-6.076, 1.755, 2.762], [-3.038, 1.755, 2.762], [-9.115, 1.755, 2.762], [-9.115, 6.722, 2.774], [-6.076, 6.722, 2.774], [-3.038, 6.722, 2.774], [-7.596, 1.096, 3.778], [-4.557, 1.096, 3.778], [-1.519, 1.096, 3.778], [-7.596, 5.754, 3.804], [-4.557, 5.754, 3.804], [-1.519, 5.754, 3.804], [-6.07, 0.136, 4.818], [-3.039, 0.117, 4.842], [-9.115, 0.133, 4.836], [-9.114, 5.135, 4.858], [-6.076, 5.118, 4.875], [-3.042, 5.104, 4.872], [-7.593, 2.549, 5.087], [-4.56, 2.533, 5.088], [-1.515, 2.546, 5.088], [-9.112, 3.459, 5.552], [-6.07, 3.44, 5.59], [-3.042, 3.426, 5.592], [-7.595, 7.383, 6.641], [-4.549, 7.307, 6.674], [-1.519, 7.381, 6.677], [-1.537, 0.804, 7.316], [-7.581, 0.825, 7.314], [-4.542, 0.769, 7.346], [-9.11, 3.396, 7.446], [-1.559, 5.735, 7.507], [-6.046, 3.29, 7.484], [-3.066, 3.234, 7.49], [-7.629, 5.752, 7.501], [-4.563, 5.67, 7.564], [-9.158, 5.094, 8.419], [-7.588, 2.395, 8.415], [-1.475, 2.342, 8.424], [-4.54, 2.288, 8.465], [-6.134, 5.112, 8.473], [-3.038, 5.011, 8.507], [-9.068, 1.786, 9.4], [-1.697, 3.993, 9.534], [-7.395, 4.044, 9.562], [-6.066, 1.66, 9.635], [-4.512, 3.786, 9.74], [-2.968, 1.552, 9.74], [-6.094, 6.488, 9.854], [-9.102, 6.186, 9.999], [-3.103, 6.216, 9.989], [-7.645, 7.342, 10.442], [-4.552, 7.181, 10.597], [-6.086, 3.362, 10.823], [-2.794, 3.106, 10.869], [-1.617, 6.652, 11.009], [-9.046, 1.585, 11.239], [-8.616, 4.52, 11.771], [-1.188, 2.788, 11.909], [-7.474, 2.362, 11.929], [-7.675, 7.269, 12.254], [-6.214, 4.545, 12.27], [-3.843, 2.969, 12.396], [-4.374, 7.057, 12.428], [-1.327, 5.664, 12.571], [-3.292, 5.032, 13.535], [-2.296, 1.634, 13.626], [-6.232, 6.316, 13.697], [-5.81, 2.673, 13.642], [-7.961, 0.181, 13.638], [-5.094, 4.61, 15.158], [-1.976, 3.449, 15.238], [-8.209, 6.078, 15.137], [-7.496, 2.071, 15.214], [-3.752, 3.137, 16.835], [-9.555, 1.917, 16.465], [-6.327, 0.557, 16.659], [-4.473, 6.661, 17.081], [-10.226, 5.409, 16.293], [-7.093, 4.258, 16.339], [-3.368, 1.217, 20.761], [-1.614, 7.376, 19.706], [-7.358, 6.146, 19.824], [-4.09, 4.89, 20.9], [-0.882, 3.719, 19.782], [-6.606, 2.528, 19.733], [-4.764, 6.792, 24.387], [-1.4, 5.662, 23.4], [-7.049, 4.363, 23.148], [-4.004, 3.041, 24.469], [-0.644, 1.99, 23.306], [-6.318, 0.731, 23.172]]}, "structure_relaxed_in_r2scan": {"lattice_angstrom": [[-1.519, 7.369, 0.0], [-9.115, 0.0, 0.0], [-1.312, -0.258, 36.216]], "species": ["O", "O", "O", "Yb", "Yb", "Yb", "Yb", "Yb", "O", "O", "O", "O", "O", "O", "O", "O", "Yb", "Ga", "Ga", "Ga", "Ga", "Ga", "Ga", "O", "O", "O", "O", "O", "O", "O", "O", "O", "Ga", "Ga", "Ga", "Ga", "Ga", "Ga", "O", "O", "O", "O", "O", "O", "O", "O", "O", "Ga", "Ga", "Ga", "Ga", "Ga", "Ga", "O", "O", "O", "O", "O", "O", "O", "O", "O", "Ga", "Ga", "Ga", "Ga", "Ga", "Ga", "O", "O", "O", "O", "O", "O", "O", "O", "O", "Ga", "Ga", "Ga", "Ga", "Ga", "Ga", "O", "O", "O", "O", "O", "O", "O", "O", "O", "Ga", "Ga", "Ga", "Ga", "Ga", "Ga", "O", "O", "O", "O", "O", "O", "O", "O", "O", "Ga", "Ga", "Ga", "Ga", "Ga", "Ga", "O", "O", "O", "O", "O", "O", "O", "O", "O", "Ga", "Ga", "Ga", "Ga", "Ga", "Ga", "O", "O", "O", "O", "O", "O", "O", "O", "O", "Ga", "Ga", "Ga", "Ga", "Ga", "Ga", "Yb", "O", "O", "O", "O", "O", "O", "O", "Yb", "Yb", "Yb", "Yb", "Yb", "O", "O", "O", "O", "Yb", "Yb", "Yb", "Yb", "Yb", "Yb", "Yb", "Yb", "Yb", "Yb", "Yb", "Yb", "Yb", "Yb", "Yb", "Yb", "Yb", "Yb"], "cartesian_positions_angstrom": [[-1.15, 7.678, -12.878], [-3.272, 1.198, -12.153], [-4.001, 5.167, -12.207], [-6.001, 6.535, -11.164], [-7.887, 0.615, -10.822], [-5.675, 2.786, -10.561], [-2.794, 5.301, -10.206], [-8.771, 4.271, -10.196], [-4.476, 6.613, -9.539], [-5.609, 0.649, -9.855], [-7.594, 2.556, -9.415], [-0.649, 0.376, -9.693], [-1.56, 3.39, -9.343], [-9.304, 6.309, -9.135], [-6.79, 5.283, -9.304], [-4.337, 3.831, -9.12], [-2.508, 1.438, -9.995], [-7.615, 6.783, -8.502], [-5.166, 5.393, -8.342], [-10.53, 7.334, -8.072], [-7.512, 2.86, -7.592], [-1.461, 3.012, -7.517], [-4.415, 2.849, -7.455], [-8.995, 3.829, -7.025], [-7.748, 1.115, -6.895], [-6.005, 3.801, -6.976], [-4.626, 6.072, -6.638], [-1.425, 1.212, -6.812], [-4.568, 1.177, -6.71], [-2.964, 3.756, -6.755], [-7.596, 6.258, -6.659], [-1.558, 6.209, -6.583], [-6.041, 0.524, -5.575], [-3.018, 0.557, -5.72], [-9.136, 0.545, -5.464], [-6.059, 5.222, -5.515], [-3.026, 5.224, -5.56], [-9.097, 5.23, -5.676], [-6.074, 6.98, -4.576], [-3.071, 7.002, -4.591], [-9.101, 7.026, -4.586], [-7.603, 4.567, -4.613], [-4.545, 4.584, -4.517], [-1.462, 4.582, -4.579], [-6.089, 2.091, -4.459], [-3.031, 2.054, -4.418], [-9.111, 2.088, -4.403], [-7.596, 2.919, -3.778], [-4.557, 2.919, -3.778], [-1.519, 2.919, -3.778], [-6.076, 6.838, -2.711], [-3.038, 6.838, -2.711], [-9.115, 6.838, -2.711], [-6.076, 0.329, -2.136], [-3.038, 0.329, -2.136], [-9.115, 0.329, -2.136], [-6.076, 5.181, -1.928], [-3.038, 5.181, -1.928], [-9.115, 5.181, -1.928], [-7.596, 2.778, -1.917], [-4.557, 2.778, -1.917], [-1.519, 2.778, -1.917], [-7.596, 4.521, -0.912], [-4.557, 4.521, -0.912], [-1.519, 4.521, -0.912], [-6.076, 1.811, -0.887], [-3.038, 1.811, -0.887], [-9.115, 1.811, -0.887], [-6.076, 3.554, 0.118], [-3.038, 3.554, 0.118], [-9.115, 3.554, 0.118], [-7.596, 1.152, 0.129], [-4.557, 1.152, 0.129], [-1.519, 1.152, 0.129], [-7.596, 6.003, 0.337], [-4.557, 6.003, 0.337], [-1.519, 6.003, 0.337], [-9.115, 6.863, 0.912], [-6.076, 6.863, 0.912], [-3.038, 6.863, 0.912], [-6.076, 3.413, 1.979], [-3.038, 3.413, 1.979], [-9.115, 3.413, 1.979], [-7.596, 4.273, 2.554], [-4.557, 4.273, 2.554], [-1.519, 4.273, 2.554], [-6.076, 1.755, 2.762], [-3.038, 1.755, 2.762], [-9.115, 1.755, 2.762], [-9.115, 6.722, 2.774], [-6.076, 6.722, 2.774], [-3.038, 6.722, 2.774], [-7.596, 1.096, 3.778], [-4.557, 1.096, 3.778], [-1.519, 1.096, 3.778], [-7.596, 5.754, 3.804], [-4.557, 5.754, 3.804], [-1.519, 5.754, 3.804], [-6.071, 0.129, 4.813], [-3.036, 0.119, 4.828], [-9.113, 0.132, 4.822], [-9.113, 5.124, 4.832], [-6.078, 5.102, 4.849], [-3.039, 5.093, 4.841], [-7.593, 2.565, 5.058], [-4.561, 2.546, 5.064], [-1.516, 2.557, 5.068], [-9.113, 3.457, 5.568], [-6.07, 3.436, 5.612], [-3.045, 3.426, 5.61], [-7.587, 7.371, 6.659], [-4.544, 7.315, 6.683], [-1.515, 7.388, 6.682], [-1.531, 0.825, 7.319], [-7.576, 0.837, 7.304], [-4.538, 0.788, 7.34], [-9.103, 3.386, 7.451], [-1.544, 5.738, 7.496], [-6.043, 3.28, 7.5], [-3.07, 3.236, 7.494], [-7.618, 5.748, 7.538], [-4.551, 5.682, 7.582], [-9.164, 5.078, 8.443], [-7.585, 2.387, 8.439], [-1.473, 2.345, 8.458], [-4.531, 2.288, 8.501], [-6.114, 5.093, 8.509], [-3.016, 5.043, 8.515], [-9.061, 1.791, 9.43], [-1.68, 4.014, 9.517], [-7.389, 4.025, 9.6], [-6.076, 1.636, 9.647], [-4.524, 3.795, 9.762], [-2.951, 1.599, 9.779], [-6.045, 6.49, 9.855], [-9.099, 6.152, 10.02], [-3.062, 6.228, 10.039], [-7.624, 7.293, 10.412], [-4.516, 7.215, 10.608], [-6.106, 3.332, 10.878], [-2.791, 3.196, 10.897], [-1.556, 6.672, 11.054], [-9.025, 1.617, 11.282], [-8.591, 4.563, 11.856], [-1.168, 2.828, 11.922], [-7.468, 2.369, 12.054], [-7.735, 7.098, 12.212], [-6.279, 4.602, 12.286], [-3.752, 3.184, 12.498], [-4.349, 7.158, 12.448], [-1.225, 5.754, 12.66], [-3.148, 5.133, 13.557], [-2.32, 1.726, 13.594], [-6.176, 6.388, 13.582], [-5.756, 2.948, 13.7], [-7.788, 0.29, 13.633], [-5.012, 4.786, 15.076], [-1.876, 3.636, 15.131], [-8.054, 6.282, 15.164], [-7.288, 2.286, 15.282], [-3.626, 3.377, 16.502], [-9.373, 2.193, 16.135], [-6.141, 0.752, 16.479], [-4.325, 6.81, 16.654], [-10.035, 5.503, 16.085], [-6.931, 4.501, 16.314], [-3.553, 1.367, 19.695], [-1.711, 7.473, 19.168], [-7.546, 6.226, 19.495], [-4.285, 4.994, 19.777], [-0.982, 3.824, 19.332], [-6.844, 2.599, 19.446], [-4.578, 6.887, 23.006], [-1.293, 5.74, 22.486], [-6.984, 4.397, 22.446], [-4.015, 3.14, 23.145], [-0.531, 1.99, 22.389], [-6.195, 0.814, 22.395]]}}, {"contact_face": "(111)", "contact_strains_percent": [2.3, -6.6], "area_angstrom2": 67.2, "formula": "Ga47O84Yb30", "electron_barrier_eV": -0.52, "hole_barrier_eV": 4.71, "interface_energy_J_per_m2": null, "rough_electron_barriers_at_the_semiconductors_upper_and_lower_faces_from_the_field_in_its_middle_eV": null, "k_mesh": [4, 4, 1], "largest_force_eV_per_angstrom": 0.102, "relaxation_settled": true, "thickest_mixed_layer_angstrom": 2.9, "contact_atoms": 30, "contact_atoms_over_3.6_angstrom_from_the_semiconductors": 7, "structure_from_the_learned_potential": {"lattice_angstrom": [[-1.519, 7.369, 0.0], [-9.115, 0.0, 0.0], [-1.371, 1.422, 34.794]], "species": ["O", "O", "O", "O", "Yb", "Yb", "Yb", "Yb", "Yb", "O", "O", "O", "O", "O", "O", "Yb", "Ga", "Ga", "Ga", "Ga", "Ga", "O", "O", "O", "O", "O", "O", "O", "O", "O", "Ga", "Ga", "Ga", "Ga", "Ga", "Ga", "O", "O", "O", "O", "O", "O", "O", "O", "O", "Ga", "Ga", "Ga", "Ga", "Ga", "Ga", "O", "O", "O", "O", "O", "O", "O", "O", "O", "Ga", "Ga", "Ga", "Ga", "Ga", "Ga", "O", "O", "O", "O", "O", "O", "O", "O", "O", "Ga", "Ga", "Ga", "Ga", "Ga", "Ga", "O", "O", "O", "O", "O", "O", "O", "O", "O", "Ga", "Ga", "Ga", "Ga", "Ga", "Ga", "O", "O", "O", "O", "O", "O", "O", "O", "O", "Ga", "Ga", "Ga", "Ga", "Ga", "Ga", "O", "O", "O", "O", "O", "O", "O", "O", "O", "Ga", "Ga", "Ga", "Ga", "Ga", "Ga", "O", "O", "O", "O", "O", "O", "O", "O", "Yb", "Yb", "Yb", "Yb", "Yb", "Yb", "O", "O", "O", "Yb", "Yb", "Yb", "Yb", "Yb", "Yb", "Yb", "Yb", "Yb", "Yb", "Yb", "Yb", "Yb", "Yb", "Yb", "Yb", "Yb", "Yb"], "cartesian_positions_angstrom": [[-2.308, 6.432, -12.526], [-1.426, 2.569, -12.55], [-8.34, 5.05, -12.228], [-7.443, 1.348, -12.054], [-9.662, 6.666, -11.023], [-8.819, 3.067, -10.958], [-2.185, 0.697, -11.074], [-3.078, 4.353, -10.645], [-5.57, 1.576, -10.143], [-2.384, 6.584, -9.497], [-1.55, 2.767, -9.538], [-8.187, 6.933, -9.313], [-3.586, 0.069, -9.314], [-7.34, 3.031, -9.246], [-4.622, 3.532, -9.172], [-6.317, 5.414, -8.871], [-3.62, 7.113, -8.224], [-9.117, 6.881, -7.788], [-1.507, 2.927, -7.72], [-7.612, 2.92, -7.474], [-4.515, 3.04, -7.41], [-1.558, 1.157, -6.938], [-9.146, 3.797, -6.982], [-2.92, 3.812, -6.923], [-6.121, 3.9, -6.874], [-7.604, 1.185, -6.776], [-4.429, 6.22, -6.734], [-1.376, 6.271, -6.672], [-7.673, 6.216, -6.653], [-4.585, 1.332, -6.667], [-6.025, 0.564, -5.578], [-3.068, 0.59, -5.643], [-9.126, 0.527, -5.528], [-6.104, 5.224, -5.501], [-3.031, 5.224, -5.628], [-9.13, 5.187, -5.544], [-6.052, 6.972, -4.627], [-3.038, 7.01, -4.634], [-9.097, 7.025, -4.584], [-7.62, 4.582, -4.553], [-4.545, 4.561, -4.631], [-1.536, 4.599, -4.572], [-6.086, 2.101, -4.443], [-3.03, 2.078, -4.44], [-9.12, 2.118, -4.505], [-7.596, 2.919, -3.778], [-4.557, 2.919, -3.778], [-1.519, 2.919, -3.778], [-6.076, 6.838, -2.711], [-3.038, 6.838, -2.711], [-9.115, 6.838, -2.711], [-6.076, 0.329, -2.136], [-3.038, 0.329, -2.136], [-9.115, 0.329, -2.136], [-6.076, 5.181, -1.928], [-3.038, 5.181, -1.928], [-9.115, 5.181, -1.928], [-7.596, 2.778, -1.917], [-4.557, 2.778, -1.917], [-1.519, 2.778, -1.917], [-7.596, 4.521, -0.912], [-4.557, 4.521, -0.912], [-1.519, 4.521, -0.912], [-6.076, 1.811, -0.887], [-3.038, 1.811, -0.887], [-9.115, 1.811, -0.887], [-6.076, 3.554, 0.118], [-3.038, 3.554, 0.118], [-9.115, 3.554, 0.118], [-7.596, 1.152, 0.129], [-4.557, 1.152, 0.129], [-1.519, 1.152, 0.129], [-7.596, 6.003, 0.337], [-4.557, 6.003, 0.337], [-1.519, 6.003, 0.337], [-9.115, 6.863, 0.912], [-6.076, 6.863, 0.912], [-3.038, 6.863, 0.912], [-6.076, 3.413, 1.979], [-3.038, 3.413, 1.979], [-9.115, 3.413, 1.979], [-7.596, 4.273, 2.554], [-4.557, 4.273, 2.554], [-1.519, 4.273, 2.554], [-6.076, 1.755, 2.762], [-3.038, 1.755, 2.762], [-9.115, 1.755, 2.762], [-9.115, 6.722, 2.774], [-6.076, 6.722, 2.774], [-3.038, 6.722, 2.774], [-7.596, 1.096, 3.778], [-4.557, 1.096, 3.778], [-1.519, 1.096, 3.778], [-7.596, 5.754, 3.804], [-4.557, 5.754, 3.804], [-1.519, 5.754, 3.804], [-6.068, 0.117, 4.854], [-3.054, 0.137, 4.829], [-9.121, 0.14, 4.821], [-9.108, 5.117, 4.88], [-6.075, 5.101, 4.874], [-3.036, 5.143, 4.869], [-7.6, 2.521, 5.088], [-4.558, 2.548, 5.08], [-1.521, 2.575, 5.076], [-9.104, 3.435, 5.577], [-6.086, 3.428, 5.6], [-3.048, 3.462, 5.554], [-1.541, 7.394, 6.647], [-3.07, 0.072, 6.666], [-7.538, 7.314, 6.692], [-1.541, 0.903, 7.243], [-7.581, 0.672, 7.371], [-4.572, 0.861, 7.406], [-6.155, 3.144, 7.463], [-3.111, 3.422, 7.447], [-1.363, 5.763, 7.49], [-8.979, 3.254, 7.499], [-4.458, 5.85, 7.615], [-7.454, 5.72, 7.651], [-7.587, 2.241, 8.318], [-4.616, 2.66, 8.396], [-9.047, 4.929, 8.451], [-2.854, 5.178, 8.436], [-1.689, 2.298, 8.547], [-5.926, 5.639, 8.784], [-1.505, 3.955, 9.401], [-5.186, 4.146, 9.712], [-3.472, 2.068, 9.745], [-0.639, 1.364, 9.734], [-7.192, 1.871, 10.05], [-5.989, 6.856, 10.184], [-2.8, 5.999, 10.107], [-8.383, 5.086, 10.17], [-9.835, 6.972, 10.818], [-2.407, 0.36, 10.891], [-5.424, 1.378, 11.338], [-3.215, 4.018, 11.137], [-9.062, 3.014, 11.173], [-6.559, 5.207, 11.62], [-7.997, 6.943, 12.78], [-0.573, 0.739, 12.62], [-1.414, 4.301, 12.73], [-8.756, 4.899, 14.328], [-2.824, 6.055, 13.891], [-6.17, 7.246, 14.534], [-7.873, 1.071, 14.223], [-2.014, 2.292, 13.996], [-5.318, 3.565, 14.679], [-8.827, 6.679, 17.883], [-1.486, 0.52, 17.331], [-4.766, 1.758, 17.773], [-8.064, 2.99, 17.814], [-2.257, 4.223, 17.354], [-5.542, 5.455, 17.771], [-7.243, 1.195, 21.338], [-10.558, 2.458, 20.854], [-4.76, 3.708, 20.892], [-8.011, 4.937, 21.375], [-11.408, 6.096, 20.892], [-3.952, 0.013, 20.814]]}, "structure_relaxed_in_r2scan": {"lattice_angstrom": [[-1.519, 7.369, 0.0], [-9.115, 0.0, 0.0], [-1.152, 1.671, 33.775]], "species": ["O", "O", "O", "O", "Yb", "Yb", "Yb", "Yb", "Yb", "O", "O", "O", "O", "O", "O", "Yb", "Ga", "Ga", "Ga", "Ga", "Ga", "O", "O", "O", "O", "O", "O", "O", "O", "O", "Ga", "Ga", "Ga", "Ga", "Ga", "Ga", "O", "O", "O", "O", "O", "O", "O", "O", "O", "Ga", "Ga", "Ga", "Ga", "Ga", "Ga", "O", "O", "O", "O", "O", "O", "O", "O", "O", "Ga", "Ga", "Ga", "Ga", "Ga", "Ga", "O", "O", "O", "O", "O", "O", "O", "O", "O", "Ga", "Ga", "Ga", "Ga", "Ga", "Ga", "O", "O", "O", "O", "O", "O", "O", "O", "O", "Ga", "Ga", "Ga", "Ga", "Ga", "Ga", "O", "O", "O", "O", "O", "O", "O", "O", "O", "Ga", "Ga", "Ga", "Ga", "Ga", "Ga", "O", "O", "O", "O", "O", "O", "O", "O", "O", "Ga", "Ga", "Ga", "Ga", "Ga", "Ga", "O", "O", "O", "O", "O", "O", "O", "O", "Yb", "Yb", "Yb", "Yb", "Yb", "Yb", "O", "O", "O", "Yb", "Yb", "Yb", "Yb", "Yb", "Yb", "Yb", "Yb", "Yb", "Yb", "Yb", "Yb", "Yb", "Yb", "Yb", "Yb", "Yb", "Yb"], "cartesian_positions_angstrom": [[-2.284, 6.127, -12.409], [-1.575, 2.266, -12.435], [-8.538, 4.549, -12.163], [-7.805, 1.183, -11.974], [-9.68, 6.489, -10.831], [-8.941, 2.795, -10.827], [-2.28, 0.479, -10.915], [-3.02, 4.188, -10.396], [-5.609, 1.44, -10.052], [-2.654, 6.351, -9.522], [-1.601, 2.643, -9.462], [-7.474, 6.707, -10.749], [-3.679, 0.014, -9.23], [-7.35, 2.913, -9.31], [-4.612, 3.352, -9.228], [-6.299, 5.299, -9.533], [-3.721, 7.02, -8.154], [-9.134, 6.827, -7.966], [-1.513, 2.88, -7.64], [-7.594, 2.921, -7.508], [-4.542, 3.028, -7.417], [-1.591, 1.112, -6.903], [-9.142, 3.769, -6.987], [-2.946, 3.827, -6.954], [-6.12, 3.943, -6.985], [-7.61, 1.217, -6.708], [-4.446, 6.214, -6.625], [-1.414, 6.251, -6.591], [-7.692, 6.243, -6.602], [-4.576, 1.35, -6.607], [-6.056, 0.572, -5.603], [-3.081, 0.581, -5.585], [-9.105, 0.521, -5.544], [-6.107, 5.259, -5.612], [-3.0, 5.232, -5.616], [-9.116, 5.212, -5.578], [-6.059, 6.975, -4.596], [-3.036, 7.026, -4.584], [-9.101, 7.026, -4.544], [-7.602, 4.562, -4.586], [-4.554, 4.545, -4.649], [-1.515, 4.58, -4.561], [-6.083, 2.076, -4.391], [-3.027, 2.074, -4.396], [-9.126, 2.09, -4.45], [-7.596, 2.919, -3.778], [-4.557, 2.919, -3.778], [-1.519, 2.919, -3.778], [-6.076, 6.838, -2.711], [-3.038, 6.838, -2.711], [-9.115, 6.838, -2.711], [-6.076, 0.329, -2.136], [-3.038, 0.329, -2.136], [-9.115, 0.329, -2.136], [-6.076, 5.181, -1.928], [-3.038, 5.181, -1.928], [-9.115, 5.181, -1.928], [-7.596, 2.778, -1.917], [-4.557, 2.778, -1.917], [-1.519, 2.778, -1.917], [-7.596, 4.521, -0.912], [-4.557, 4.521, -0.912], [-1.519, 4.521, -0.912], [-6.076, 1.811, -0.887], [-3.038, 1.811, -0.887], [-9.115, 1.811, -0.887], [-6.076, 3.554, 0.118], [-3.038, 3.554, 0.118], [-9.115, 3.554, 0.118], [-7.596, 1.152, 0.129], [-4.557, 1.152, 0.129], [-1.519, 1.152, 0.129], [-7.596, 6.003, 0.337], [-4.557, 6.003, 0.337], [-1.519, 6.003, 0.337], [-9.115, 6.863, 0.912], [-6.076, 6.863, 0.912], [-3.038, 6.863, 0.912], [-6.076, 3.413, 1.979], [-3.038, 3.413, 1.979], [-9.115, 3.413, 1.979], [-7.596, 4.273, 2.554], [-4.557, 4.273, 2.554], [-1.519, 4.273, 2.554], [-6.076, 1.755, 2.762], [-3.038, 1.755, 2.762], [-9.115, 1.755, 2.762], [-9.115, 6.722, 2.774], [-6.076, 6.722, 2.774], [-3.038, 6.722, 2.774], [-7.596, 1.096, 3.778], [-4.557, 1.096, 3.778], [-1.519, 1.096, 3.778], [-7.596, 5.754, 3.804], [-4.557, 5.754, 3.804], [-1.519, 5.754, 3.804], [-6.068, 0.119, 4.841], [-3.039, 0.141, 4.829], [-9.128, 0.138, 4.822], [-9.111, 5.105, 4.859], [-6.074, 5.1, 4.846], [-3.036, 5.124, 4.844], [-7.612, 2.537, 5.061], [-4.552, 2.559, 5.048], [-1.519, 2.568, 5.08], [-9.111, 3.438, 5.626], [-6.086, 3.424, 5.578], [-3.044, 3.457, 5.585], [-1.54, 7.41, 6.665], [-3.049, 0.093, 6.683], [-7.532, 7.312, 6.699], [-1.526, 0.922, 7.331], [-7.572, 0.714, 7.344], [-4.568, 0.879, 7.394], [-6.133, 3.182, 7.433], [-3.118, 3.432, 7.469], [-1.378, 5.797, 7.555], [-8.972, 3.285, 7.541], [-4.436, 5.879, 7.643], [-7.452, 5.736, 7.699], [-7.54, 2.29, 8.304], [-4.61, 2.657, 8.394], [-9.053, 4.966, 8.49], [-2.859, 5.168, 8.492], [-1.76, 2.227, 8.698], [-5.9, 5.601, 8.786], [-1.547, 3.918, 9.458], [-5.154, 4.114, 9.69], [-3.491, 2.0, 9.765], [-0.805, 1.37, 10.04], [-7.297, 1.832, 10.06], [-6.007, 6.803, 10.21], [-2.843, 5.975, 10.195], [-8.517, 5.202, 10.258], [-9.99, 7.085, 10.835], [-2.501, 0.252, 11.0], [-5.497, 1.3, 11.192], [-3.258, 3.958, 11.141], [-9.099, 3.132, 11.124], [-6.711, 5.314, 11.635], [-7.962, 7.058, 12.686], [-0.632, 0.368, 12.761], [-1.525, 4.08, 12.771], [-8.886, 4.727, 14.187], [-2.843, 5.852, 13.827], [-6.271, 7.189, 14.365], [-7.921, 0.886, 14.003], [-1.971, 2.114, 13.854], [-5.422, 3.449, 14.478], [-8.874, 6.565, 17.365], [-1.555, 0.394, 16.996], [-4.813, 1.639, 17.421], [-8.086, 2.86, 17.269], [-2.327, 4.092, 17.016], [-5.595, 5.374, 17.338], [-7.026, 1.009, 20.84], [-10.498, 2.383, 20.2], [-4.618, 3.692, 20.185], [-8.019, 4.786, 20.579], [-11.372, 6.038, 20.238], [-3.776, -0.078, 20.228]]}}], "notes_on_the_results": {"why_null": "Values of rough_electron_barriers_at_the_semiconductors_upper_and_lower_faces_from_the_field_in_its_middle_eV, interface_energy_J_per_m2 and interface_energy_with_no_reservoir_J_per_m2 that aren't known to be sound are left out.", "notes": ["in cells 1, 2, 3 and 4 one or more of the contact's atoms have at least four O neighbours, as in their oxide, which the mixed layer's thickness can miss; the barrier is that of this reacted interface", "in cells 1, 2, 3 and 4 the two interfaces together hold much more O than the semiconductor's formula gives, as the search could add and remove atoms; a real contact with less O to draw on could have another barrier", "in cells 1 and 2 none of the contact's atoms is clear of the semiconductor's, so the Fermi level is the reacted layer's, which needn't be a metal", "in cell 2 the relaxation counts as settled only because its last two steps gained under 0.03 eV, so its energy could fall further", "at electron barriers under 0.31 eV the Fermi level is inside r²SCAN's own conduction band, whose electrons may hold the barrier up", "in all of its cells the two crystals have mixed, so the interface isn't abrupt: the barrier there is that of the mixed layer found, and not of the contact's own crystal and face, and the interface energy includes the heat of that reaction, as far as this thin cell and short search let it go", "the search could add or remove atoms at the chemical potentials given, as if from a reservoir", "in cell 1 the thin contact has sheared, changed its structure or lost its order, as most atoms in its middle have left its crystal's sites, and the interface energy includes what that gained", "the learned potential has this contact's own cell up to 9% from r²SCAN's, so its choice of cells, and the strain energy that the interface energy rests on, are less sure", "the valence edge is the highest level on the k-mesh, without spin–orbit coupling, so the gap and the hole barrier may be a little over this method's converged values"]}, "run_times": ["structure search with the learned potential PET-MAD, 4 runs (114 to 178 atoms): 518 to 779 s each on 16 vCPUs (AMD EPYC).", "r²SCAN relaxation, 4 runs (114 to 178 atoms): 1,733 to 5,950 s each on 16 vCPUs (Intel Xeon).", "r²SCAN single point (126 atoms): 588 s on 16 vCPUs (AMD EPYC).", "r²SCAN relaxation of a contact's cell, 3 runs (114 to 178 atoms): 296 to 1,810 s each on 16 vCPUs (Intel Xeon).", "r²SCAN single point of a contact's cell (114 atoms): 308 s on 16 vCPUs (Intel Xeon).", "r²SCAN single point of the bulk semiconductor in the DFT code (10 atoms): 6 s on 16 vCPUs (AMD EPYC).", "r²SCAN single points of the bulk references in the DFT code, 4 runs (1 to 10 atoms): 6 to 8 s each on 8 vCPUs (AMD EPYC, Intel Xeon).", "r²SCAN single point of a contact's cell, 2 runs (161 to 178 atoms): 114 to 144 s each on 32 vCPUs (AMD EPYC)."]}